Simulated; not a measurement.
{"formula": "RbMg4Bi2Sb", "space_group": "P4/mmm", "property": "Bader charges", "method": {"name": "r²SCAN+rVV10, with Bader's analysis of the density", "program": "our DFT code", "known_error": "In our tests on over 100 crystals, our DFT code's and VASP's mean charges of an element differed by 0.01 e in the median, and by about 0.3 e at most, in perchlorates, where our DFT code's match a calculation with all the electrons."}, "notes": ["A Bader charge is not an oxidation state: in a salt it's usually smaller, and in an alloy it also counts how the atoms share the space.", "Our own script averages the atoms' charges, and gives any maximum of the density on a bond between two like atoms of a non-metal or metalloid to those atoms.", "The values leave out spin–orbit coupling.", "The remaining notes are on the crystal's structure and ground state.", "The ground state's two gaps alone don't show whether spin–orbit coupling has inverted the bands.", "Without spin–orbit coupling, the gap in r²SCAN+rVV10 of a compound of Pb, Bi or Po can be far wider than the real one, as it is in PbTe and Bi₂Te₃.", "With spin–orbit coupling a gap in r²SCAN+rVV10 is usually too narrow, unless the bands are inverted, so it needn't be nearer the real one than the gap without."], "values": {"mean_charges_e": {"Rb": 0.79, "Mg": 1.52, "Bi": -2.15, "Sb": -2.55}, "mean_basin_volumes_Å3": {"Rb": 31.8, "Mg": 8.2, "Bi": 64.6, "Sb": 58.0}}, "structure": {"cell": {"a": 4.735, "c": 11.234}, "sites": [["Rb", "1a", 0, 0, 0], ["Mg", "4i", 0, 0.5, 0.3381], ["Bi", "2h", 0.5, 0.5, 0.1915], ["Sb", "1b", 0, 0, 0.5]], "relaxed_in": "r²SCAN+rVV10", "starting_structure": "a calculated one from the Open Quantum Materials Database"}, "ground_state": {"method": "r²SCAN+rVV10", "program": "our DFT code", "energy_above_hull_meV_per_atom": 0, "magnetic_order": "none"}, "run_times": {"this_property": ["Our DFT code, r²SCAN+rVV10 single point with Bader charges (8 atoms, 144 k-points): 29 s on 4 vCPUs (Intel Xeon)."]}}